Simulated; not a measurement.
{"film": "amorphous Sn–Zn oxide (Sn:Zn = 2:1)", "atoms_in_a_cell": {"Sn": 38, "Zn": 19, "O": 95}, "method": "Plane-wave PAW calculations in our DFT code, on periodic amorphous cells of 52 to 72 metal atoms, which a learned potential quenched and r²SCAN relaxed. The other methods are single points there, and the nuclei are at rest. DD-PBE0 has 1/ε∞ of exact exchange, and HISS is a double range-separated hybrid. DD-RSH-CAM has Thomas and Fermi's range here, counting any filled outer d shells, which isn't fitted to ε(q) as the published method's is. In the gaps that share is 0.261 and that range 1.28 Å⁻¹, while for ε∞ DD-PBE0's share is 1.11 over r²SCAN's ε∞ of the cell. The structures are from the one k-point (¼, ¼, ¼), and the levels and masses from a 2×2×2 mesh that includes Γ. Permittivities are by perturbation theory, with the field on a shifted 2×2×2 mesh in r²SCAN, and at that one k-point in DD-PBE0, which lowered a hybrid's ε∞ by 1% in a cell of InGaZnO₄. The middle of the smooth cutoff is at 540 eV, or 510 in the hybrids and 570 in TASK, and the ageing's trials were at 330.", "film's_making": "The film is modelled by 6 cubic and periodic cells of 152 atoms, with no surface and no hydrogen of their own. They're fully oxidised (Sn at +4, Zn at +2), so no cation dopes them, and they have no carriers. A learned potential cooled each from a melt, at 30 K/ps from 1,900 to 700 K, at no pressure. Its cations began mixed at random, and cells so small can't show whether they would separate. r²SCAN relaxed the cells to zero pressure, though a cube keeps a shear stress, mostly of 1 to 2 GPa, and aged them: it put a vacancy (neutral, and +2) or a proton at each O, or a hydride beside each metal atom, relaxed, undid that and relaxed again, and kept forms that were over 0.04 eV lower with no O–O or metal–metal bond. A wider search can still find lower ones. A sputtered or ALD film isn't made so, and its structure may differ.", "definitions": "The gap is from the highest filled level to the lowest empty one. The former is a localised tail state, so it isn't a Tauc gap. An edge's zero is the electrostatic potential within 0.5 Å of the O nuclei, less the free atom's, as a mean. It depends on the PAW datasets, so only changes between films in one method mean anything. Those aren't band offsets, since the zero moves with O's neighbours, as a core level does. The mass is the mean of three at the conduction band's minimum, with no carriers. The ions' part is harmonic and at fixed strain, and one soft mode can raise it greatly, so a film's is its cells' median. A metal atom is bonded to each O within 2.6 Å for Sn and 2.5 Å for Zn. The number of atoms that a state is spread over is the inverse of the sum of their shares' squares. Bragg strength is the mean of the three largest |⟨exp(ik·r)⟩|², and crystal-like atoms are counted by Steinhardt's q₆, each for the more ordered of the cations and the anions. A cell that passed 0.35 or 25% was dropped.", "known_errors": "The following tests are of the same methods in amorphous In–Ga–Zn oxides, and not in this film. In one cell of InGaZnO₄, Γ alone gave gaps within 0.05 eV (1.1%) of this mesh's in r²SCAN, TASK, HSE06, PBE0, DD-RSH-CAM and G₀W₀, and finer meshes raised r²SCAN's ε∞ by 0.4%. G₀W₀'s gap there, at Γ, was 21% wider from HSE06 than from r²SCAN. Before any ageing, eight cells of InGaZnO₄ that were three times as large had mean gaps at Γ 11 ± 4% narrower in r²SCAN and 7 ± 2% in HSE06 than eight of 168 atoms (with standard errors). So the gap isn't converged in size, probably since a larger cell holds a deeper tail state. In r²SCAN those cells were 1.3 ± 0.8% denser, and their mean bonds 0.1 to 0.2% longer. For ten cells drawn at random across the films, r²SCAN in VASP (at 600 eV, with its own PAW datasets) gave gaps at Γ 1.2 to 2.7% narrower than our DFT code's, and pressures of 0.8 to 1.1 GPa, which our DFT code's stiffnesses turn into 0.8 to 1.2% more volume. With harder datasets, at 750 eV and Γ alone, one of them had −0.6 GPa.", "lab_check": "Measured amorphous oxides with Sn, Si or Mg were compared with the nearest of our films, or with a mean of two. Films with W, Al, Hf or any other added cation weren't checked, nor were any masses, edges or permittivities. Four densities, of In–Si and In–Sn oxides, were 7.2% off in r²SCAN (root mean square), and their changes by 60% of the measured ones, which misses our bars of 5 and 50%. In–Si's three were 5 to 9% too high and In–Sn's 4% too low, but they were measured in different ways. With no bar set, ours were 16 and 21% denser than an ALD Sn–Zn oxide and SnO₂ from solution. The peaks of nine In–O, Sn–O and Zn–O bond lengths were 0.8% off (root mean square), within our bar of 2%. Against six measured gaps of oxides with Sn or Mg, HSE06's were 17 to 45% too narrow (31% on average), which misses our bar of 15%, r²SCAN's 63% and TASK's 36%, while DD-RSH-CAM's were on average 18% too wide. HISS's and DD-PBE0's were 12 and 15% off, either way (root mean squares). No method gave the changes from film to film better than guessing none, though the papers' ways of reading a gap differ by about as much as their films do. A measured gap is an extrapolated onset, which leaves out the tail states that set these.", "cell": 3, "structure_in_r²SCAN": {"cube's_side_Å": 12.4077, "positions_Å": ["Sn 4.440 10.432 2.662", "Sn 11.673 3.102 0.008", "Sn 0.911 10.876 2.619", "Sn 9.875 4.337 5.346", "Sn 3.289 1.476 5.532", "Sn 6.109 11.096 10.905", "Sn 3.660 5.115 5.036", "Sn 10.371 10.160 7.310", "Sn 7.556 9.733 1.533", "Sn 0.473 3.153 7.174", "Sn 6.768 0.442 1.360", "Sn 10.182 2.985 9.018", "Sn 8.112 7.054 7.021", "Sn 0.660 12.030 5.667", "Sn 2.053 8.268 0.715", "Sn 1.885 1.313 2.123", "Sn 11.579 6.388 7.919", "Sn 2.296 11.893 12.023", "Sn 8.151 7.279 12.245", "Sn 4.774 2.183 11.890", "Sn 2.189 8.545 4.529", "Sn 1.076 9.133 7.829", "Sn 9.696 10.799 3.663", "Sn 2.349 3.425 10.521", "Sn 6.362 5.359 2.457", "Sn 8.764 11.953 9.337", "Sn 0.453 5.346 4.793", "Sn 3.615 9.342 9.913", "Sn 2.716 5.902 8.499", "Sn 9.375 1.052 5.987", "Sn 8.650 7.190 3.561", "Sn 9.590 5.804 10.278", "Sn 10.653 5.556 1.783", "Sn 8.854 2.475 2.363", "Sn 6.520 4.772 9.696", "Sn 10.783 12.171 0.850", "Sn 6.619 0.216 4.713", "Sn 3.734 5.877 11.842", "Zn 11.015 8.698 1.161", "Zn 4.215 3.096 7.876", "Zn 12.351 0.985 10.202", "Zn 11.184 8.052 5.147", "Zn 5.217 7.944 1.081", "Zn 5.180 7.280 7.666", "Zn 11.597 1.792 3.900", "Zn 7.510 3.446 7.082", "Zn 6.959 9.973 6.880", "Zn 4.902 2.568 3.139", "Zn 0.135 9.732 11.157", "Zn 7.807 2.075 11.233", "Zn 3.123 0.136 9.024", "Zn 5.457 8.037 4.509", "Zn 5.930 0.512 7.592", "Zn 1.379 4.774 1.885", "Zn 9.576 9.605 10.981", "Zn 0.250 6.270 11.410", "Zn 3.822 10.615 6.421", "O 11.274 10.594 2.343", "O 10.290 10.579 9.323", "O 3.678 7.090 4.472", "O 2.821 11.620 2.245", "O 11.132 1.178 11.857", "O 6.307 3.291 11.143", "O 1.504 12.318 10.249", "O 2.125 4.854 3.807", "O 11.799 1.816 8.516", "O 0.720 2.822 1.575", "O 9.418 12.025 7.411", "O 5.314 1.854 1.391", "O 9.611 6.478 8.214", "O 5.872 11.735 3.045", "O 6.324 8.157 6.344", "O 2.705 11.981 5.562", "O 9.441 2.539 4.397", "O 3.334 7.903 11.481", "O 2.959 1.198 0.346", "O 1.095 7.000 8.049", "O 8.465 9.248 3.334", "O 2.003 5.514 10.519", "O 4.087 1.112 7.528", "O 3.674 1.923 10.185", "O 11.044 10.608 12.003", "O 12.172 5.207 2.971", "O 5.959 9.007 2.691", "O 2.452 9.053 6.457", "O 9.239 7.543 5.408", "O 1.419 8.863 2.569", "O 0.065 10.905 7.281", "O 9.166 8.944 0.592", "O 8.754 11.425 1.842", "O 10.524 7.464 2.636", "O 10.251 3.575 1.413", "O 8.344 1.468 0.598", "O 6.671 8.598 0.029", "O 11.585 4.346 8.162", "O 0.645 2.702 10.985", "O 7.641 5.681 11.118", "O 3.692 3.361 5.997", "O 3.628 7.724 8.704", "O 6.127 0.658 11.553", "O 6.774 11.918 8.976", "O 7.358 1.390 6.341", "O 10.470 3.836 10.845", "O 5.130 1.456 4.749", "O 8.182 5.022 6.167", "O 3.934 9.685 4.433", "O 4.033 5.773 6.970", "O 10.462 1.012 2.428", "O 0.605 12.315 1.077", "O 4.551 5.362 10.026", "O 8.554 4.229 9.174", "O 8.991 1.468 9.783", "O 8.169 11.065 11.051", "O 6.034 3.432 8.263", "O 5.844 11.328 6.171", "O 3.485 3.834 12.166", "O 1.415 9.325 9.768", "O 9.443 5.237 3.544", "O 8.563 9.195 7.467", "O 6.749 6.366 8.362", "O 11.837 3.406 5.217", "O 3.391 10.715 8.365", "O 4.963 4.461 3.591", "O 1.385 4.836 6.492", "O 12.268 5.013 0.397", "O 6.193 11.029 0.661", "O 2.975 2.089 3.538", "O 7.801 6.677 1.746", "O 5.611 9.462 9.921", "O 11.489 6.441 9.943", "O 0.119 8.017 12.406", "O 10.601 9.977 5.254", "O 3.926 11.122 11.100", "O 9.034 7.823 10.520", "O 5.231 6.035 0.855", "O 0.877 10.309 4.543", "O 7.405 1.273 3.119", "O 9.907 6.209 0.029", "O 11.195 0.444 5.367", "O 0.711 0.421 3.635", "O 11.180 5.871 5.914", "O 1.340 1.543 6.390", "O 3.770 9.120 1.340", "O 6.742 6.582 4.040", "O 0.595 7.395 4.885", "O 7.370 3.772 2.069", "O 11.561 8.456 7.372", "O 2.352 3.757 8.534", "O 9.577 2.804 7.010", "O 1.542 10.149 0.094", "O 2.370 6.264 0.927", "O 8.543 11.915 4.839"], "greatest_shear_stress_from_being_held_cubic_GPa": 1.8}, "network_in_r²SCAN": {"percent_of_atoms_by_their_number_of_bonds": {"Sn": {"5": 21, "6": 74, "7": 5}, "Zn": {"3": 5, "4": 53, "5": 42}, "O": {"2": 3, "3": 73, "4": 24}}, "bonds'_quartiles_Å": {"Sn–O": [2.023, 2.067, 2.116], "Zn–O": [1.948, 2.016, 2.088]}, "percent_of_linked_polyhedra_that_share": {"a corner": 75, "an edge": 25, "a face": 1}, "radius_of_a_cell's_widest_void_to_the_nuclei_Å": 2.5, "Bragg_strength": 0.22, "percent_of_crystal-like_atoms": 0, "mean_Bader_charges_e": {"Sn": 2.56, "Zn": 1.35, "O": -1.29}}, "edge_states_in_HSE06": {"highest_filled": {"atoms_that_it_is_spread_over": 4, "percent_on": {"Sn": 2, "Zn": 7, "O": 92}}, "lowest_empty": {"atoms_that_it_is_spread_over": 132, "percent_on": {"Sn": 34, "Zn": 12, "O": 53}}}, "warnings_on_these_values": ["permittivities: soft_polar_mode", "DD-PBE0's ε∞: coarse_field_mesh"], "values": {"gap, in eV": {"r²SCAN": 1.11, "TASK": 1.95, "HSE06": 2.18, "HISS": 3.16, "DD-PBE0": 2.99, "DD-RSH-CAM": 3.8}, "valence edge against a reference at the O atoms, in eV": {"r²SCAN": -10.04, "TASK": -10.55, "HSE06": -10.85, "HISS": -11.9, "DD-PBE0": -11.34, "DD-RSH-CAM": -12.15}, "conduction edge against a reference at the O atoms, in eV": {"r²SCAN": -8.93, "TASK": -8.59, "HSE06": -8.67, "HISS": -8.74, "DD-PBE0": -8.36, "DD-RSH-CAM": -8.35}, "electron's effective mass, in m₀": {"r²SCAN": 0.224, "TASK": 0.274, "HSE06": 0.243}, "optical permittivity ε∞": {"r²SCAN": 4.25, "DD-PBE0": 3.82}, "ions' part of the static permittivity": {"r²SCAN": 10.8}, "density, in g/cm³": {"r²SCAN": 6.32}, "mean Sn–O bond, in Å": {"r²SCAN": 2.083}, "mean Zn–O bond, in Å": {"r²SCAN": 2.039}, "mean number of bonds of Sn": {"r²SCAN": 5.84}, "mean number of bonds of Zn": {"r²SCAN": 4.37}, "mean number of bonds of O": {"r²SCAN": 3.21}}, "ageing_in_r²SCAN": {"trials": 342, "distinct_lower_forms_found,_summed_over_their_rounds": 0, "lower_forms_taken": 0, "each_cell's_fall_in_energy_eV": [0.0], "like_trials_afterwards_at_random_sites": 24, "falls_of_over_0.04_eV_in_those": []}, "note_on_the_runs": "A run of the ageing, or of its test, holds up to about 50 relaxations, of which only the longest gives the steps and atoms below. A figure in a warning there is one run's.", "run_times": ["anneals by molecular dynamics, and relaxations with a learned potential, and not DFT, 3 runs (152 atoms): 97 to 823 s each on one shared H100.", "r²SCAN relaxation of the atoms and the volume, in our DFT code (152 atoms): 101 s on 16 vCPUs (Intel Xeon).", "rough r²SCAN relaxations that age the cell, in our DFT code, 114 runs (151 to 153 atoms): 175 to 1,299 s each on 8 vCPUs (AMD EPYC, Intel Xeon).", "permittivities by perturbation theory, in r²SCAN and then DD-PBE0, in our DFT code (152 atoms): 68 s on one H100.", "single points in r²SCAN, TASK, HSE06, HISS, DD-PBE0, DD-RSH-CAM, with the search for lower states, in our DFT code (152 atoms): 155 s on one H100.", "effective masses by perturbation theory, in r²SCAN, TASK and HSE06, in our DFT code (152 atoms): 20 s on one H100.", "r²SCAN relaxations that test the cell's ageing, in our DFT code (152 atoms): 1,799 s on 16 vCPUs (AMD EPYC)."]}